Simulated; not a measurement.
{"property": "capture of carriers at a defect's level", "host": "β-Ga₂O₃", "formula": "Ga2O3", "space_group": "C2/m", "defect": "N on a site of O next to a vacancy of Ga", "symbol": "N_O–v_Ga", "level": "(-2/-3)", "lies_on": "site 1 of Ga's 2 kinds (4 O at a mean 1.84 Å in the crystal) and site 3 of O's 3 kinds (3 Ga at a mean 1.87 Å in the crystal)", "series": ["Capture at the levels of N_O–v_Ga in β-Ga₂O₃", "Capture at the (-2/-3) level of N_O in β-Ga₂O₃, alone and with a neighbouring defect", "Capture at the (-2/-3) level of v_Ga in β-Ga₂O₃, alone and with a neighbouring defect"], "method": "Every value is calculated by DFT, and not measured, in our plane-wave PAW DFT code. Each is under its method's name: the screened hybrid HSE06; DD-r²SCAN, which is r²SCAN with a share of 1/ε∞ = 0.265 of unscreened exact exchange; the middle-range hybrid HISS; or plain r²SCAN, whose gap is too narrow. The cell has 170 sites, on r²SCAN's lattice, with one mean-value k-point and smooth cutoffs centred on 510 eV (HSE06 and HISS) and 540 eV (DD-r²SCAN and r²SCAN). Each charge's start came from a search of many sites, shapes and spins in r²SCAN and HSE06, on an earlier build. HSE06 relaxed those starts. To find two states that a downhill path joins, one charge's structure is then given the other charge and relaxed. Each method relaxed both states at those spins, and followed each along the line through the minima, with closed shells kept unpolarised. Lower electronic states were searched for at both minima's structures, and not at the other points. The points take a looser SCF tolerance than the default, which moved a test's energy by under 0.2 meV. Where the carrier leaves its orbital on the defect, the difference of the two curves is extended as a straight line. Levels have Kumagai and Oba's correction (Phys. Rev. B 89, 195205), and count from that method's own band edges. The ions beyond the cell are added, as a second vibration that a point charge displaces, to the relaxation energies, Huang–Rhys factors, light, barriers and cross-sections. Cross-sections follow Alkauskas, Yan and Van de Walle (Phys. Rev. B 90, 075202), on each method's anharmonic curves. All take HSE06's electron–phonon coupling with the bands within 26 meV of the edge, uncorrected for the cell's charge, and a point charge's Sommerfeld factor at HSE06's harmonic mean mass. That analysis is by our own code. There is no spin–orbit coupling, dispersion term, vibrational entropy or narrowing of the gap by vibrations.", "lab_check": {"result": "This kind missed most of the marks that were set before it was compared with measurements. Only its levels passed. The figures are HSE06's, mostly for Si, Ge and GaN, and no gate oxide or silicon nitride was checked.", "levels": "Passed in HSE06 and DD-r²SCAN, and missed in the other two. 55 of 57 were found, and missed by 0.13 eV on average (10% of the gap), and by up to 0.67. DD-r²SCAN's missed by 0.13, HISS's by 0.18 and r²SCAN's by 0.28. Differences within a host missed by 0.14 eV, which is 90% of their mean size, though those over 0.2 eV had the right sign in 93% of pairs. The only three in oxides (Ga₂O₃ and ZnO) were all about 0.4 eV too shallow (34 to 71% of their depth). HSE06's gaps of GaN and AlN are 8% too narrow, and the other hybrids' 5 to 16% too wide. Oxides' gaps may be further off.", "relaxation_energies": "Missed. 20 were too large by 0.17 eV on average (53% of the measured mean), as an offset and not a factor, and the other hybrids' were larger still. In GaN about 0.07 eV of that comes from how the measured ones are defined. Changes within a host were good to 28%, and those over 0.1 eV had the right sign in 96% of pairs. Ten phonon energies were 37% too low, largely as they leave out the ions beyond the cell.", "light": "Missed. All 16 energies were too low, by 0.45 eV on average (17%; DD-r²SCAN's missed by 12% and HISS's by 11%) and by up to 1.3 in ZnO, though changes over 0.2 eV within a host all had the right sign. Ten widths in GaN were within 11% on average, but their order was unreliable.", "cross_sections": "Missed badly. 30 of 44 got a value. The 16 that release under three times their relaxation energy were off by a median factor of 10, and by up to 10⁵. The other 14 were off by a median factor of about 6,000, and by up to 10¹⁰ or more, nearly all too low, as were all 7 at attractive centres.", "barriers": "Missed. The cross-sections' own had a value for only 11, which missed by 0.02 eV on average, or as much as their size. Of the 16 classical barriers on the curves, 8 were under 0.1 eV, and the rest were 0.12 to 2.3 eV. So a high barrier or a small cross-section here doesn't show that the real capture is slow."}, "known_error": "A random sample, of 69 levels of 25 defects, was repeated in HSE06 in a cell about twice as large, at one k-point. In gaps over 2 eV the levels moved by 0.3% of the gap on average, the relaxation energies by 1.5% of their mean and the barriers by 5% of theirs. In narrower gaps those were 1.3%, 7% and 27%, the last mostly in a few cases. Cross-sections typically moved under twofold, but at worst by over 10⁵ (in Ge). By the later, fuller set of those repeats, about one in nine distances between the minima, and one in seven Huang–Rhys factors, moved by 10% or more. Searching 26 crossings in all coordinates changed their barriers by about 20% of their mean, and lowered 5 by over 0.1 eV. In a small cell, VASP's HSE06 repeated 172 sums of the two relaxation energies to 0.3% of their mean in the wider gaps, and to 0.5% in the narrower. In one more it ended in another electronic state, and was 55% higher. A barrier that rests on an extended curve is rough. Searching 61 defects again, with three times the random moves, found a lower state at 7 of their 183 stable charges (4%).", "definitions": "Q is the mass-weighted distance along the straight line from the higher charge's minimum (x = 0) to the lower's (x = 1). A charge's relaxation energy is its energy at the other's structure above its own minimum. Its phonon energy is from the cell's curvature along Q about that minimum, and its Huang–Rhys factor counts the phonons in its relaxation. A barrier on the curves is the least classical energy at which the two states meet, with the carrier at its band's edge. Tunnelling or a crossing off the line can make a real activation energy far lower, and a repulsive centre's field adds to it. Marcus's is (released − λ)²/4λ, for the mean relaxation energy λ, where the two are within twofold. A capture is inverted if it releases more than the final charge's relaxation energy. Light's energies are vertical ones, between the level and that band's edge. They're given where they lie in the gap and both charges keep the carrier on the defect, and don't show that it glows. A width is at half height, for a Gaussian. It takes one vibration along the line for all those in the cell, and so is narrower than they would give wherever soft and stiff ones both take part. A cross-section is for direct capture by many phonons alone, into one final structure, and is the coefficient over √(3kT/m), with the density-of-states mass. It leaves out capture through excited or hydrogen-like states, other vibrations, Auger capture and light, so a real one can be far larger. The carrier is taken to be in its band, though many oxides trap holes by themselves. A host's atom between the sites, with an empty site beside it, has sometimes just swung aside by about 1 Å, with its bonds whole. A small v is a vacancy.", "notes_with_values_in_HSE06_unless_they_name_another_method": ["In this host HSE06 traps a hole with no defect, about 0.24 eV from its band's edge. So a defect binds one only by as much as its level is deeper than that.", "Some of these results are doubtful; see the notes after them."], "band_gap_eV": {"HSE06": 4.21, "DD-r²SCAN": 5.54, "HISS": 5.39, "r²SCAN": 3.02}, "level_above_valence_band_eV": {"HSE06": 2.97, "DD-r²SCAN": 3.39, "HISS": 3.45, "r²SCAN": 1.9}, "distance_between_the_minima_u½Å": {"HSE06": 5.24, "DD-r²SCAN": 5.2, "HISS": 5.35, "r²SCAN": 5.06}, "longest_move_of_an_atom_Å": {"HSE06": 0.65, "DD-r²SCAN": 0.64, "HISS": 0.66, "r²SCAN": 0.63}, "part_of_each_relaxation_energy_from_ions_beyond_the_cell_eV": 0.3, "states": [{"charge": -2, "net_spin_μB": 0, "structure_in_HSE06": "One Ga lies between the sites, with 5 O at 1.88 to 2.20 Å and 1 N at 1.98 Å. One N lies 0.75 Å from a 3-fold site of O, with 1 O at 1.54 Å and 3 Ga at 1.90 to 2.01 Å. A 4-fold site of Ga is empty, 1.71 Å from the Ga and 2.09 Å from the N. A 4-fold site of Ga is empty, 1.96 Å from the Ga and 2.93 Å from the N. The two empty sites are 3.62 Å apart. Those two atoms are 1.98 Å apart.", "relaxation_energy_eV": {"HSE06": 2.18, "DD-r²SCAN": 2.25, "HISS": 2.5, "r²SCAN": 1.49}, "phonon_energy_meV": {"HSE06": 63, "DD-r²SCAN": 62, "HISS": 67, "r²SCAN": 55}, "Huang_Rhys_factor": {"HSE06": 34.0, "DD-r²SCAN": 35.0, "HISS": 37.0, "r²SCAN": 26.0}}, {"charge": -3, "net_spin_μB": 1, "structure_in_HSE06": "One Ga lies between the sites, with 5 O at 1.95 to 2.04 Å and 1 N at 2.01 Å. One N lies on a 3-fold site of O, with 3 Ga at 1.86 to 2.01 Å. A 4-fold site of Ga is empty, 1.80 Å from the Ga and 1.84 Å from the N. A 4-fold site of Ga is empty, 1.83 Å from the Ga and 3.33 Å from the N. The two empty sites are 3.62 Å apart. Those two atoms are 2.01 Å apart.", "relaxation_is_a_rough_one_from_an_extended_curve_in": "HSE06, DD-r²SCAN, HISS and r²SCAN", "relaxation_energy_eV": {"HSE06": 3.95, "DD-r²SCAN": 4.64, "HISS": 4.94, "r²SCAN": 3.55}, "phonon_energy_meV": {"HSE06": 32, "DD-r²SCAN": 33, "HISS": 34, "r²SCAN": 31}, "Huang_Rhys_factor": {"HSE06": 120.0, "DD-r²SCAN": 130.0, "HISS": 140.0, "r²SCAN": 110.0}}], "electron_capture": {"reaction": "N_O–v_Ga(-2) + e⁻ → N_O–v_Ga(-3)", "centre": "repulsive", "energy_released_eV": {"HSE06": 1.24, "DD-r²SCAN": 2.15, "HISS": 1.94, "r²SCAN": 1.13}, "barrier_rests_on_an_extended_curve_in": "HSE06", "Marcus's_barrier_eV": {"HSE06": 0.27, "HISS": 0.21}, "absorbed_light_that_frees_the_carrier_eV": {"HSE06": 3.42, "DD-r²SCAN": 4.4, "HISS": 4.44, "r²SCAN": 2.62}, "no_cross_section": "No usable electron–phonon coupling was obtained."}, "hole_capture": {"reaction": "N_O–v_Ga(-3) + h⁺ → N_O–v_Ga(-2)", "centre": "attractive", "energy_released_eV": {"HSE06": 2.97, "DD-r²SCAN": 3.39, "HISS": 3.45, "r²SCAN": 1.9}, "barrier_on_the_curves_eV": {"HSE06": "not found, as the level stops moving", "DD-r²SCAN": "not found, as the level stops moving", "HISS": "not found, as the level stops moving"}, "Marcus's_barrier_eV": {"HSE06": 0.0, "HISS": 0.0}, "emitted_light_eV": {"HSE06": 0.79, "DD-r²SCAN": 1.14, "HISS": 0.95, "r²SCAN": 0.41}, "no_cross_section": "No usable electron–phonon coupling was obtained."}, "agreement_between_methods": {"the_level_lies": {"in the gap's upper half": "HSE06, DD-r²SCAN, HISS and r²SCAN"}, "the_electron's_capture_is": {"not inverted": "HSE06, DD-r²SCAN, HISS and r²SCAN"}, "the_hole's_capture_is": {"inverted": "HSE06, DD-r²SCAN, HISS and r²SCAN"}, "range_of_λ_among_the_hybrids_as_percent_of_its_mean": 19}, "atoms_in_HSE06": {"orbital_that_takes_the_carrier": "By Löwdin's projections at x = 0.5 and one k-point, which can make like atoms differ, it has 62% on N1 (mostly p) and 26% on O1 (mostly p), and 1% on the half of the atoms that is furthest from the defect.", "bonds_and_near_distances_that_change_most_Å_from_-2_to_-3": ["O1–N1 1.536 → 2.696", "O7–O1 3.646 → 3.206", "O6–N1 3.612 → 3.189", "O2–O1 3.291 → 2.944", "Ga5–O1 2.115 → 1.891", "Ga1–O1 2.202 → 2.038", "O4–Ga1 1.875 → 2.001", "Ga3–N1 2.010 → 1.929", "O1–Ga4 1.880 → 1.802"], "shortest_distances_between_a_vacancy's_neighbours_Å": ["O–N 2.74 → 2.94 (2.95 in the perfect crystal)", "O–O 2.83 → 2.96 (2.95 in the perfect crystal)", "O–O 2.87 → 2.93 (2.95 in the perfect crystal)", "O–O 3.03 → 2.97 (2.95 in the perfect crystal)", "O–N 3.25 → 2.94 (3.04 in the perfect crystal)", "O–O 3.29 → 2.94 (3.04 in the perfect crystal)"], "columns": "atom | place at x = 0, in Å from the defect's middle | move to x = 1, in Å | moments at x = 0 and 1, in μB | Bader charges likewise", "nearest_atoms": ["Ga1 | -0.02 -0.60 -0.10 | 0.06 0.22 -0.10 | 0.00 0.02 | 2.00 2.00", "N1 | -0.09 1.28 0.53 | -0.14 -0.16 0.57 | 0.00 0.78 | -0.94 -1.18", "O1 | 0.25 1.41 -0.96 | 0.08 -0.28 -0.58 | 0.00 0.05 | -0.95 -1.32", "O2 | 0.33 -1.82 -1.56 | 0.00 0.01 -0.01 | 0.00 0.00 | -1.33 -1.33", "O3 | 1.85 -0.45 0.45 | 0.04 0.07 0.01 | 0.00 0.00 | -1.33 -1.34", "O4 | -0.26 -1.89 1.24 | 0.03 0.07 -0.08 | 0.00 0.00 | -1.34 -1.34", "Ga2 | -1.38 2.63 0.86 | 0.02 -0.05 0.06 | 0.00 0.04 | 1.91 1.90", "O5 | -1.73 -0.37 -0.93 | -0.04 0.01 0.00 | 0.00 0.00 | -1.32 -1.34", "O6 | -2.76 -0.34 2.35 | -0.01 0.00 0.02 | 0.00 0.01 | -1.32 -1.31", "Ga3 | 1.69 1.17 1.46 | -0.05 -0.01 0.12 | 0.00 0.03 | 1.97 1.96", "O7 | 2.87 -0.33 -2.79 | 0.01 0.00 -0.01 | 0.00 0.00 | -1.31 -1.31", "Ga4 | 1.55 2.73 -1.28 | -0.12 -0.18 -0.08 | 0.00 0.00 | 1.97 1.97", "Ga5 | -1.60 1.20 -1.96 | 0.10 -0.02 -0.05 | 0.00 0.00 | 2.01 2.02"]}, "curves_in_HSE06": {"columns": "x | Q in u½Å | the cell's energy in eV above its own minimum, of N_O–v_Ga(-2) | of N_O–v_Ga(-3). Brackets mark a point that the curve leaves out, as one charge's electrons are changing their state there or before it, and a dash one that wasn't obtained.", "points": ["-0.33 | -1.75 | 2.677 | (5.187)", "-0.27 | -1.41 | 1.457 | (3.969)", "-0.19 | -1.01 | 0.624 | (3.139)", "-0.15 | -0.77 | 0.324 | (2.839)", "0.00 | 0.00 | 0.000 | (2.513)", "0.17 | 0.87 | 0.215 | (2.562)", "0.33 | 1.75 | 0.629 | 1.583", "0.50 | 2.62 | 1.052 | 0.839", "0.67 | 3.49 | 1.404 | 0.364", "0.83 | 4.36 | 1.668 | 0.091", "1.00 | 5.24 | 1.887 | 0.000", "1.21 | 6.32 | 2.197 | 0.142", "1.43 | 7.46 | 2.682 | 0.603", "1.65 | 8.62 | 3.410 | 1.401", "1.88 | 9.84 | (4.452) | 2.599"]}, "host_crystal": {"primitive_cell_Å": ["0.0000 3.0398 0.0000", "-1.3888 0.0000 5.6410", "6.1283 -1.5199 0.0022"], "supercell_matrix": [[-2, -2, -1], [-4, 1, 0], [1, -1, -2]], "nearest_image_Å": 12.6, "means_over_directions_in_r²SCAN": {"optical_permittivity": 3.78, "static_permittivity": 11.0, "mean_longitudinal_optical_phonon_meV": 80}, "masses_of_one_band_and_valley_in_HSE06": {"electron": {"density_of_states": 0.27, "harmonic_mean": 0.27}, "hole": {"density_of_states": 3.7, "harmonic_mean": 3.6}}}, "notes_on_the_results": {"notes_with_values_in_HSE06_unless_they_name_another_method": ["N_O–v_Ga(-2) is never the lowest charge (a negative U), by at least 0.03 eV: +1 and -3 are equal at 3.00 eV from the valence band's edge.", "At the other charge's structure N_O–v_Ga(-2) has a lower electronic state than the one whose values are given: by 0.59 eV in HSE06 (net spin 2 μB), 0.83 eV in DD-r²SCAN (net spin 2 μB), 0.80 eV in HISS (net spin 2 μB) and 0.47 eV in r²SCAN (net spin 2 μB).", "In the search for starts this pair at -3 lay above its separated parts at every Fermi level, so there it isn't bound, and would last only while they can't move.", "When the lowest N_O–v_Ga(-2) was given an electron, a carrier stayed spread over the cell as it relaxed.", "In HSE06, DD-r²SCAN and HISS the level stops moving along the line before it reaches the valence band. An excited state, which an extended curve may follow, or other motions could still take it there, so this doesn't show that holes are captured slowly.", "In HSE06, DD-r²SCAN, HISS and r²SCAN an atom moves by over 0.6 Å, so one straight vibration describes the change only roughly."]}, "run_times": ["HSE06 relaxation and search for lower electronic states in our DFT code, 4 runs (169 atoms): 20 to 25 s each on one H100.", "HSE06 in our DFT code: both charges' relaxations, the points of both curves, and the searches for lower electronic states (169 atoms): 274 s on one H100.", "HSE06 relaxation of the perfect supercell, and band edges in the primitive cell, in our DFT code (170 atoms): 19 s on one H200.", "DD-r²SCAN in our DFT code: both charges' relaxations, the points of both curves, and the searches for lower electronic states (169 atoms): 343 s on one H100.", "DD-r²SCAN relaxation of the perfect supercell, and band edges in the primitive cell, in our DFT code (170 atoms): 17 s on one H200.", "HISS in our DFT code: both charges' relaxations, the points of both curves, and the searches for lower electronic states (169 atoms): 347 s on one H100.", "HISS relaxation of the perfect supercell, and band edges in the primitive cell, in our DFT code (170 atoms): 51 s on one H200.", "r²SCAN in our DFT code: both charges' relaxations, the points of both curves, and the searches for lower electronic states (169 atoms): 1,243 s on 32 vCPUs (AMD EPYC 9755).", "r²SCAN relaxation of the perfect supercell, and band edges in the primitive cell, in our DFT code (170 atoms): 20 s on 32 vCPUs (AMD EPYC)."]}